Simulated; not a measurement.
{"series": "Au in elemental metals, on the host's site", "what_changes": "the host", "about": "These values are gathered from the members' own records, and the series may have further members that aren't given here. A pair of members is compared in the methods that have both. The methods disagree on it if two put it in opposite orders, each by more than any stated margin, and it's otherwise too close to tell if one is within that margin. Signs are counted likewise. A percentage is null where the mean size is within the margin. Agreement between methods doesn't show that they're right.", "quantities": [{"quantity": "the solution energy from the guest's element, with the replaced atom going to its own pure element, in eV", "methods_and_checks": [{"for": ["V", "fcc Co", "Pd"], "about": "The other methods are single points. These solution energies haven't been checked against measurements."}, {"for": ["Zr", "Hf", "β-W", "Re", "Os"], "about": "Calculated in the DFT code at 0 K, at r²SCAN's structures, which began from a learned potential's search. The other methods are single points. These solution energies haven't been checked against measurements."}], "members": [{"member": "V"}, {"member": "fcc Co"}, {"member": "Zr", "r²SCAN": -0.73, "PBEsol": -0.85, "RPBE": -0.72, "optB86b-vdW": -0.84}, {"member": "Pd"}, {"member": "Hf", "r²SCAN": -0.53, "PBEsol": -0.64, "RPBE": -0.52, "optB86b-vdW": -0.62}, {"member": "β-W", "r²SCAN": 1.31, "PBEsol": 1.04, "RPBE": 1.28, "optB86b-vdW": 1.14}, {"member": "Re", "r²SCAN": 0.85, "PBEsol": 0.77, "RPBE": 0.94, "optB86b-vdW": 0.87}, {"member": "Os", "r²SCAN": 2.23, "PBEsol": 2.04, "RPBE": 2.14, "optB86b-vdW": 2.06}]}, {"quantity": "the migration barrier of the guest and a vacancy as a pair, along the easiest direction, in eV", "methods_and_checks": [{"for": ["V", "fcc Co", "Pd"], "about": "The other methods are single points. In metals, solutes' activation energies by vacancies were on average 6% off the measured ones, and their differences 74%. That misses our mark for the differences."}, {"for": ["Zr", "Hf", "β-W", "Re", "Os"], "about": "Calculated in the DFT code at 0 K, at r²SCAN's structures, which began from a learned potential's search. The other methods are single points. In metals, solutes' activation energies by vacancies were on average 6% off the measured ones, and their differences 74%. That misses our mark for the differences."}], "members": [{"member": "V"}, {"member": "fcc Co"}, {"member": "Zr", "r²SCAN": 0.91, "PBEsol": 0.93, "RPBE": 0.77, "optB86b-vdW": 0.88}, {"member": "Pd"}, {"member": "Hf", "r²SCAN": 0.83, "PBEsol": 0.83, "RPBE": 0.74, "optB86b-vdW": 0.78}, {"member": "β-W", "r²SCAN": 3.53, "PBEsol": 3.4, "RPBE": 3.26, "optB86b-vdW": 3.27}, {"member": "Re", "r²SCAN": 1.91, "PBEsol": 1.93, "RPBE": 1.79, "optB86b-vdW": 1.86}, {"member": "Os", "r²SCAN": 3.22, "PBEsol": 3.27, "RPBE": 2.99, "optB86b-vdW": 3.09}]}, {"quantity": "the activation energy with equilibrium vacancies, in eV", "methods_and_checks": [{"for": ["V", "fcc Co", "Pd"], "about": "The other methods are single points. In metals, solutes' activation energies by vacancies were on average 6% off the measured ones, and their differences 74%. That misses our mark for the differences."}, {"for": ["Zr", "Hf", "β-W", "Re", "Os"], "about": "Calculated in the DFT code at 0 K, at r²SCAN's structures, which began from a learned potential's search. The other methods are single points. In metals, solutes' activation energies by vacancies were on average 6% off the measured ones, and their differences 74%. That misses our mark for the differences."}], "members": [{"member": "V"}, {"member": "fcc Co"}, {"member": "Zr", "r²SCAN": 3.06, "PBEsol": 3.0, "RPBE": 2.7, "optB86b-vdW": 2.93}, {"member": "Pd"}, {"member": "Hf", "r²SCAN": 3.2, "PBEsol": 3.08, "RPBE": 2.86, "optB86b-vdW": 2.99}, {"member": "β-W", "r²SCAN": 6.73, "PBEsol": 6.66, "RPBE": 6.2, "optB86b-vdW": 6.4}, {"member": "Re", "r²SCAN": 4.91, "PBEsol": 5.15, "RPBE": 4.64, "optB86b-vdW": 4.92}, {"member": "Os", "r²SCAN": 5.84, "PBEsol": 6.12, "RPBE": 5.45, "optB86b-vdW": 5.79}]}, {"quantity": "the binding energy of the lowest pair of the guest and a vacancy, positive where they attract, in eV", "methods_and_checks": [{"for": ["V", "fcc Co", "Pd"], "about": "The other methods are single points. In metals, solutes' activation energies by vacancies were on average 6% off the measured ones, and their differences 74%. That misses our mark for the differences."}, {"for": ["Zr", "Hf", "β-W", "Re", "Os"], "about": "Calculated in the DFT code at 0 K, at r²SCAN's structures, which began from a learned potential's search. The other methods are single points. In metals, solutes' activation energies by vacancies were on average 6% off the measured ones, and their differences 74%. That misses our mark for the differences."}], "members": [{"member": "V"}, {"member": "fcc Co"}, {"member": "Zr", "r²SCAN": 0.15, "PBEsol": 0.11, "RPBE": 0.12, "optB86b-vdW": 0.12}, {"member": "Pd"}, {"member": "Hf", "r²SCAN": 0.14, "PBEsol": 0.1, "RPBE": 0.12, "optB86b-vdW": 0.11}, {"member": "β-W", "r²SCAN": 0.57, "PBEsol": 0.49, "RPBE": 0.52, "optB86b-vdW": 0.48}, {"member": "Re", "r²SCAN": 0.25, "PBEsol": 0.27, "RPBE": 0.27, "optB86b-vdW": 0.27}, {"member": "Os", "r²SCAN": 0.65, "PBEsol": 0.63, "RPBE": 0.61, "optB86b-vdW": 0.61}]}]}